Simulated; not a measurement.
{"formula": "CoP3O9", "space_group": "P-1", "property": "magnetic ground state among collinear orders", "method": {"name": "r²SCAN+U (U = 2.3 eV on Co)", "program": "dft", "known_error": "On oxides and halides with a U in our tests, it told rightly whether a magnet has a net moment or is an antiferromagnet in 158 of 184, missed measured ordered moments by 0.3 μB on average, and gave an order to 10 of 11 that really have none. Its competing phases and elements may have used any of our builds. Put on one zero, their energies agreed within 0.13 meV per atom in nine of ten, but about one magnetic run in fifty ended in another state."}, "notes": ["The moments are spins alone, and a site's is that within a sphere whose radius is about 0.4 of its atom's shortest bond.", "A label such as O1 counts that element's sites, in the structure's order.", "In our tests on oxides, the gap in r²SCAN with a U missed measured ones by 0.5 eV on average, and was about as often too wide as too narrow."], "caution": "Some of these results are doubtful; see the notes after them.", "structure": {"cell": {"a": 6.546, "b": 6.814, "c": 7.25, "alpha": 102.47, "beta": 93.19, "gamma": 93.69}, "sites": [["Co", "2i", 0.1532, 0.0936, 0.3608], ["P", "2i", 0.145, 0.2047, 0.9471], ["P", "2i", 0.3377, 0.4419, 0.7012], ["P", "2i", 0.3371, 0.8836, 0.7021], ["O", "2i", 0.0508, 0.8559, 0.1787], ["O", "2i", 0.1226, 0.2476, 0.1539], ["O", "2i", 0.1686, 0.9171, 0.5625], ["O", "2i", 0.1788, 0.3326, 0.5457], ["O", "2i", 0.2593, 0.3943, 0.8966], ["O", "2i", 0.2879, 0.6731, 0.7487], ["O", "2i", 0.2999, 0.0306, 0.8993], ["O", "2i", 0.4467, 0.0778, 0.3362], ["O", "2i", 0.4461, 0.5903, 0.3191]], "relaxed_in": "r²SCAN+U (U = 2.3 eV on Co)", "starting_structure": "a calculated one from the Alexandria database"}, "values": {"magnetic_order": "antiferromagnetic", "kind_of_order_is_decided_in_this_method": false, "net_moment_μB_per_formula_unit": 0.0, "site_moments_μB": {"Co": [3.03, -3.03], "O1": [0.11, -0.11], "O2": [0.05, -0.05], "O3": [0.08, -0.08], "O4": [0.15, -0.15], "O8": [0.06, -0.06]}, "list_of_orders": [{"order": "the ground state's order (spins opposed in none of the Co–Co pairs at 3.31 Å, all at 5.21 Å, all at 5.35 Å and all at 5.99 Å)", "energy_meV_per_magnetic_atom": -8.7}, {"order": "spins opposed in none of the Co–Co pairs at 3.31 Å, all at 5.21 Å, all at 5.35 Å and none at 5.99 Å", "energy_meV_per_magnetic_atom": -8.5}, {"order": "spins opposed in none of the Co–Co pairs at 3.31 Å, none at 5.21 Å, all at 5.35 Å and none at 5.99 Å", "energy_meV_per_magnetic_atom": -6.4}, {"order": "spins opposed in none of the Co–Co pairs at 3.31 Å, none at 5.21 Å, all at 5.35 Å and all at 5.99 Å", "energy_meV_per_magnetic_atom": -6.3}, {"order": "spins opposed in all of the Co–Co pairs at 3.31 Å, none at 5.21 Å, all at 5.35 Å and all at 5.99 Å", "energy_meV_per_magnetic_atom": -5.4}, {"order": "parallel spins", "energy_meV_per_magnetic_atom": 0}]}, "ground_state": {"method": "r²SCAN+U", "program": "dft", "energy_above_hull_meV_per_atom": 48}, "notes_on_the_results": {"notes": ["By their coarse meshes of k-points, the list's energies can be several meV off.", "The crystal lies 48 meV per atom above another structure of this formula, one from the Materials Project in space group Pbcm.", "Spins are parallel out to 3.31 Å, and opposed in all of the Co–Co pairs at 5.21 Å and in all at 5.35 Å. The spins form (−1 1 1) layers 1.5 to 2.3 Å apart, two up and two down.", "This is the lowest state found from 17 collinear starts. The list's distances and energies, per Co, are from rougher runs with fewer k-points, on the structure relaxed from parallel spins. With the full k-points, and relaxed only where that promised a gain, this state lies 8.6 meV per Co below parallel spins. Relaxing this order promised next to no gain, so its structure is the one to which the parallel start relaxed. The list leaves out further states, from −5.3 up.", "The electrons with a U may settle in several states, and this is the lowest that a search found in this cell."]}}